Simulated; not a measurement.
{"formula": "Cs2LiCdSb2", "space_group": "Ibam", "property": "plasma frequency and Fermi velocity", "method": {"name": "r²SCAN+rVV10", "program": "The DFT code and BoltzTraP2 26.3.1", "known_error": "In our tests on 28 metals, its plasma frequencies missed the measured ones by 13% in the median and were mostly too high, most of all in the magnets Fe and FeSn, at 1.7 and 2.6 times the measured."}, "notes": ["BoltzTraP2 interpolated the bands from 11796 irreducible k-points. The sums over the Fermi surface are at 300 K, without spin–orbit coupling. The plasma frequency is Drude's, unscreened. All electrons are taken to have one mean free path λ, which isn't calculated. Correlations that make electrons heavier are left out.", "These are the figures of the magnetic order that is given, and can change much with that order."], "caution": "The crystal's structure or ground state is in some doubt; see the notes after the results.", "values": {"plasma_frequency_eV": 1.94, "rms_fermi_velocity_1e5_m_per_s": 2.68, "resistivity_times_mean_free_path_1e-16_ohm_m2": 40.2, "lowest_plasma_frequency_eV": 0.51, "highest_plasma_frequency_eV": 2.35, "resistivity_times_mean_free_path_along_best_axis_1e-16_ohm_m2": 27.4, "resistivity_times_mean_free_path_along_worst_axis_1e-16_ohm_m2": 391, "spin_polarisation_of_current_percent": -27}, "structure": {"cell": {"a": 7.045, "b": 17.127, "c": 7.107}, "sites": [["Cs", "8j", 0.2466, 0.1732, 0], ["Li", "4a", 0, 0, 0.25], ["Cd", "4b", 0.5, 0, 0.25], ["Sb", "8j", 0.2473, 0.4121, 0]], "relaxed_in": "r²SCAN+rVV10", "starting_structure": "a calculated one from the Alexandria database"}, "ground_state": {"method": "r²SCAN+rVV10", "program": "dft", "energy_above_hull_meV_per_atom": 55, "magnetic_order": "ferromagnetic", "kind_of_order_is_decided_in_this_method": false}, "notes_on_the_results": {"notes": ["The plasma frequency is 2.35 eV along c, 2.34 along a and 0.51 along b, with a root mean square of 1.94.", "The resistivity times λ is 27.4 × 10⁻¹⁶ Ω m² along c, 28.1 along a and 391 along b, with a harmonic mean of 40.2.", "The mean plasma frequency is 1.17 eV for the majority spin and 1.54 eV for the minority spin, which add in squares. In these sums the two spins have 0.37 and 0.34 states per eV and atom, with root-mean-square velocities of 2.25 and 3.07 × 10⁵ m/s. With one relaxation time, the current's spin polarisation is 27%, in favour of the minority spin.", "The remaining notes are on the crystal's structure and ground state.", "The magnetic order is undecided, since the lowest states are too close to rank with confidence. DFT often gives a metal weak moments that the real one lacks, so this one's may not be real."]}, "run_times": {"this_property": ["r²SCAN+rVV10 single point with band energies, 25 runs (12 atoms, 200 k-points, spin-polarised): from 39 s (bands at 40 k-points) to 5.0 min (bands at 1,310 k-points) on 16 vCPUs (Intel Xeon), summing to 63 min.", "BoltzTraP2, band interpolation and Boltzmann transport, 5 runs (12 atoms): from 3 s (10 bands, 93 irreducible k-points) to 17 s (10 bands, 1,510 irreducible k-points) on 4 vCPUs (AMD EPYC), summing to 35 s.", "BoltzTraP2, band interpolation and Boltzmann transport, 2 runs (12 atoms, 10 bands): 64 s (4,232 irreducible k-points) and 8.1 min (11,796 irreducible k-points) on 32 vCPUs (Intel Xeon).", "Together these used 22 vCPU-hours."]}}